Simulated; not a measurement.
{"formula": "PbCr5S8", "space_group": "C2/m", "property": "electric field gradients and quadrupole couplings", "method": {"name": "r²SCAN", "program": "dft", "known_error": "In our tests on 74 crystals, none a known magnet or with a U, 83 quadrupole couplings lay typically 10% from the measured ones, but small ones can be far off, and in four salts with nearly degenerate d orbitals Fe's Mössbauer splittings were mostly 1.6 to 3 times too large."}, "notes": ["The gradients are for atoms at rest. Vzz is the tensor's principal value of largest size. A coupling is the size of eQVzz/h, for the isotope's tabulated quadrupole moment Q (Stone, IAEA, INDC(NDS)-0833, 2021). A site's number counts its element's sites in the structure's order.", "Spin–orbit coupling is left out, which can move the gradients at and beside Pb. In our tests it moved some heavy elements' by next to nothing, and Bi's in Bi₂Se₃ by over half.", "We haven't compared a gradient at Pb with measurement, so the known error doesn't cover it.", "The gradients are those of the magnetic state, whose order, uneven filling of the orbitals or slight distortion can give a site a gradient or an asymmetry that the structure's symmetry forbids. Where it makes a site's atoms differ, the largest is given. An NQR line leaves out the hyperfine field of that order, which would split it.", "The remaining notes are on the crystal's structure and ground state.", "Without a U, r²SCAN can turn an insulating sulfide or selenide with moments into a metal, as r²SCAN did GaV₄S₈ in our tests, though most such metals had no gap in HSE06 either.", "r²SCAN can give a metal moments that are too large, or that the real one lacks, and can choose the wrong order.", "r²SCAN's large moments on Cr made several metals' volumes over 5% too large in our tests."], "caution": "Some of these results are doubtful; see the notes after them.", "structure": {"cell": {"a": 17.903, "b": 3.469, "c": 8.793, "beta": 105.27}, "sites": [["Pb", "2a", 0, 0, 0], ["Cr", "2c", 0, 0, 0.5], ["Cr", "4i", 0.2954, 0, 0.1678], ["Cr", "4i", 0.3387, 0, 0.5176], ["S", "4i", 0.0877, 0, 0.3356], ["S", "4i", 0.1707, 0, 0.9841], ["S", "4i", 0.2396, 0, 0.6591], ["S", "4i", 0.4238, 0, 0.3503]], "relaxed_in": "r²SCAN", "starting_structure": "a guess, made by putting other elements into another crystal's structure, and relaxing or resizing it with learned potentials"}, "values": {"sites": {"Pb": {"Vzz_1e21_V_per_m2": -76.1, "asymmetry": 0.32}, "Cr1": {"Vzz_1e21_V_per_m2": -1.08, "asymmetry": 0.71, "isotope": "53Cr", "quadrupole_coupling_size_MHz": 3.91, "highest_NQR_line_MHz": 2.11}, "Cr2": {"Vzz_1e21_V_per_m2": -1.42, "asymmetry": 0.45, "isotope": "53Cr", "quadrupole_coupling_size_MHz": 5.16, "highest_NQR_line_MHz": 2.67}, "Cr3": {"Vzz_1e21_V_per_m2": -0.7, "asymmetry": 0.1, "isotope": "53Cr", "quadrupole_coupling_size_MHz": 2.54, "highest_NQR_line_MHz": 1.27}, "S1": {"Vzz_1e21_V_per_m2": -2.48, "asymmetry": 0.22, "Vzz_axis": "towards a neighbouring Cr", "isotope": "33S", "quadrupole_coupling_size_MHz": 4.16, "highest_NQR_line_MHz": 2.1}, "S2": {"Vzz_1e21_V_per_m2": -1.23, "asymmetry": 0.6, "Vzz_axis": "along c", "isotope": "33S", "quadrupole_coupling_size_MHz": 2.06, "highest_NQR_line_MHz": 1.09}, "S3": {"Vzz_1e21_V_per_m2": -2.71, "asymmetry": 0.07, "Vzz_axis": "at 60° to its shortest bond (to Cr)", "isotope": "33S", "quadrupole_coupling_size_MHz": 4.56, "highest_NQR_line_MHz": 2.28}, "S4": {"Vzz_1e21_V_per_m2": 2.61, "asymmetry": 0.61, "Vzz_axis": "towards a neighbouring Cr", "isotope": "33S", "quadrupole_coupling_size_MHz": 4.38, "highest_NQR_line_MHz": 2.32}}}, "ground_state": {"method": "r²SCAN", "program": "dft", "energy_above_hull_meV_per_atom": 0, "magnetic_order": "antiferromagnetic", "kind_of_order_is_decided_in_this_method": false}, "notes_on_the_results": {"notes": ["At S2, a coarser mesh of k-points changes the gradient by 5%.", "By Löwdin's projections, S1's p orbital along the axis of Vzz holds 1.60 electrons, and the two across it 1.53 each on average; S3's p orbital along the axis of Vzz holds 1.62 electrons, and the two across it 1.58 each on average; S4's p orbital along the axis of Vzz holds 1.54 electrons, and the two across it 1.59 each on average. These counts move charge from anions to cations, so they compare only between sites with like neighbours, and to about 0.03 electron. In our tests an imbalance of under 0.2 electron followed the gradient poorly.", "At Pb, Cr1, Cr2 and Cr3, a coarser mesh of k-points may change the gradient by up to a quarter, or by 0.04 × 10²¹ V/m² where it is small.", "The remaining notes are on the crystal's structure and ground state.", "The magnetic order is undecided, since the lowest states are too close to rank with confidence."]}, "run_times": {"this_property": ["r²SCAN single point with electric field gradients, 2 runs (28 atoms, spin-polarised): 38 s (225 k-points) and 52 s (96 k-points) on 16 vCPUs.", "r²SCAN single point (28 atoms, 240 k-points, spin-polarised): 66 s on 16 vCPUs (AMD EPYC).", "Together these used 42 vCPU-minutes."]}}